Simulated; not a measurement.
{"formula": "CuTa2S6", "space_group": "C2/m", "property": "magnetic ground state among collinear orders", "method": {"name": "r²SCAN+rVV10", "program": "dft", "known_error": "On metals with no moment on V to Ni or in an f shell in our tests, it told rightly whether a magnet has a net moment or is an antiferromagnet in 4 of 7, gave moments to 7 of 18 that have no magnetic order, and made weak magnets' moments several times too large. Its competing phases and elements may have used any of our builds. Put on one zero, their energies agreed within 0.13 meV per atom in nine of ten, but about one magnetic run in fifty ended in another state."}, "notes": ["The moments are spins alone, and a site's is that within a sphere whose radius is about 0.4 of its atom's shortest bond.", "A label such as S1 counts that element's sites, in the structure's order.", "The values with spin–orbit coupling rest on a further run, with no atom moved and the spins started along c. All the others leave it out."], "caution": "Some of these results are doubtful; see the notes after them.", "structure": {"cell": {"a": 11.985, "b": 3.276, "c": 10.026, "beta": 117.48}, "sites": [["Cu", "2a", 0, 0, 0], ["Ta", "4i", 0.3137, 0, 0.7068], ["S", "4i", 0.0123, 0, 0.2324], ["S", "4i", 0.214, 0, 0.1256], ["S", "4i", 0.3422, 0, 0.4636]], "relaxed_in": "r²SCAN+rVV10", "starting_structure": "a calculated one from the Alexandria database"}, "values": {"magnetic_order": "antiferromagnetic", "kind_of_order_is_decided_in_this_method": true, "net_moment_μB_per_formula_unit": 0.0, "site_moments_μB": {"Cu": [0.18, -0.18], "S1": [0.05, -0.05], "S2": [0.05, -0.05]}, "with_spin_orbit": {"sizes_of_spin_moments_μB": {"Cu": 0.17}}, "without_it_on_the_same_k_points": {"sizes_of_spin_moments_μB": {"Cu": 0.17}}, "list_of_orders": [{"order": "the ground state's order (spins opposed in all of the Cu–Cu pairs at 3.28 Å)", "energy_meV_per_magnetic_atom": -8.2}, {"order": "parallel spins (0.1 μB on Cu)", "energy_meV_per_magnetic_atom": 0}, {"order": "no moments", "energy_meV_per_magnetic_atom": 1.1}]}, "ground_state": {"method": "r²SCAN+rVV10", "program": "dft", "energy_above_hull_meV_per_atom": 70}, "notes_on_the_results": {"notes": ["By their coarse meshes of k-points, the list's energies can be several meV off.", "Spins are opposed in all of the Cu–Cu pairs at 3.28 Å. The spins form alternating (1 1 −1) layers, 3.1 Å apart. Only some starts reach its moments, and DFT often gives such a metal moments that the real one lacks, so this one's may not be real.", "This is the lowest state found from 11 collinear starts. The list's distances and energies, per Cu, are from rougher runs with fewer k-points, on the structure relaxed from parallel spins. With the two compared states relaxed and with the full k-points, this state lies 8.1 meV per Cu below the state without moments."]}}